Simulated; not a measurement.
{"formula": "YTi(PO4)2", "space_group": "C2", "property": "effective masses", "method": {"name": "r²SCAN+U without spin–orbit coupling or phonons, as the bare bands' conductivity masses, averaged over each edge's carriers at 300 K", "program": "The DFT code and BoltzTraP2 26.3.1"}, "notes": ["A carrier's mass is the harmonic mean over directions.", "The distance to the next band is the least at one k-point, among the states within 0.1 eV of the edge.", "A density-of-states mass is that of one band with both spins which would hold as many carriers.", "The moments are held in their order, which a real crystal may have lost at 300 K. Another order, even of nearly the same energy, can halve or double a heavy mass.", "Values are capped at 50 mₑ. A heavier mass is only rough, and the interpolation's noise can make it far too light.", "These masses can depend strongly on the U, and with the same U two codes differed by a quarter in one of our tests. Real carriers in such a crystal may hop as small polarons, which are left out.", "Coordinates of k are in the reciprocal axes of the conventional cell.", "The remaining notes are on the crystal's structure and ground state.", "r²SCAN+U can choose the wrong magnetic order, or give one to a crystal that really has none.", "A U can give moments to a compound with one d electron that really has none, as it does the metal SrVO₃, and VO₂, whose ions really pair."], "caution": "Some of these results are doubtful; see the notes after them.", "structure": {"cell": {"a": 7.818, "b": 5.245, "c": 7.04, "beta": 92.36}, "sites": [["Y", "2a", 0, 0, 0], ["Ti", "2b", 0, 0.9534, 0.5], ["P", "4c", 0.1362, 0.4493, 0.2628], ["O", "4c", 0.0068, 0.2262, 0.2809], ["O", "4c", 0.0451, 0.7112, 0.2566], ["O", "4c", 0.2206, 0.3978, 0.0741], ["O", "4c", 0.2424, 0.9406, 0.5633]], "relaxed_in": "r²SCAN+U (U = 1.4 eV on Ti)", "starting_structure": "a calculated one from the Alexandria database"}, "values": {"electron_mass_mₑ": 13, "electron_masses_by_direction_mₑ": {"normal to the bc plane": 8.1, "along b": 12, "along c": "over 50"}, "electron_density_of_states_mass_mₑ": 6.7, "effective_density_of_conduction_states_at_300_K_per_cm3": 4.3e+20, "conduction_bottom_at": "zone-boundary point k = (1, 0, −0.5)", "distance_to_the_next_conduction_band_of_its_spin_eV": 0.15, "distance_to_the_conduction_bottom_of_the_other_spin_eV": 0.62, "hole_mass_mₑ": 7.2, "hole_masses_by_direction_mₑ": {"along b": 3.8, "along c": 6.5, "normal to the bc plane": "over 50"}, "hole_density_of_states_mass_mₑ": 7.5, "effective_density_of_valence_states_at_300_K_per_cm3": 5.2e+20, "valence_top_at": "near k = (0, 0.47, 0.5)", "distance_to_the_next_valence_band_of_its_spin_eV": 2.29, "distance_to_the_valence_top_of_the_other_spin_eV": 2.23}, "ground_state": {"method": "r²SCAN+U", "program": "dft", "energy_above_hull_meV_per_atom": 44, "magnetic_order": "ferromagnetic", "kind_of_order_is_decided_in_this_method": false}, "notes_on_the_results": {"notes": ["Electrons, whose edge lies at the zone-boundary point k = (1, 0, −0.5): 8.06 mₑ normal to the bc plane, 11.7 along b and 68 along c, with a harmonic mean of 13.4. Their density-of-states mass, that of one band with both spins which would hold as many carriers as all their valleys do, is 6.69 mₑ. At the edge's own wavevector, the next band of its spin lies 0.24 eV higher. Among the states within 0.1 eV of the edge, that vertical distance falls to about 0.15 eV. The other spin's edge lies about 0.62 eV higher.", "Holes, whose edge lies at a point near k = (0, 0.47, 0.5): 3.84 mₑ along b, 6.54 along c and 260 normal to the bc plane, with a harmonic mean of 7.19. Their density-of-states mass, that of one band with both spins which would hold as many carriers as all their valleys do, is 7.54 mₑ. At the edge's own wavevector, the next band of its spin lies 2.69 eV lower. Among the states within 0.1 eV of the edge, that vertical distance falls to about 2.29 eV. The other spin's edge lies about 2.23 eV lower.", "The remaining notes are on the crystal's structure and ground state.", "The crystal's relaxation moved far from the starting structure.", "The magnetic order is undecided, since the lowest states are too close to rank with confidence.", "The gap depends on the order: in r²SCAN+U and on the same k-points, another state, with opposed spins and no net moment, has a gap that is 0.15 eV wider."], "on_the_method": {"known_error": "We have no test on magnets or on bands as narrow as its electrons' and holes', whose masses depend strongly on the functional and the U, and whose real carriers often hop as small polarons."}}, "run_times": {"this_property": ["r²SCAN+U single point with band energies, 4 runs (12 atoms, 288 k-points, spin-polarised): from 22 s (bands at 105 k-points) to 41 s (bands at 320 k-points) on 16 vCPUs (AMD EPYC), summing to 2.2 min.", "BoltzTraP2, band interpolation and Boltzmann transport (12 atoms, 3 bands, 367 irreducible k-points): 6 s on 4 vCPUs (AMD EPYC).", "Together these used 36 vCPU-minutes."]}}